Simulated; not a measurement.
{"formula": "TiVN2", "space_group": "P4/mmm", "property": "lattice thermal conductivity", "of": {"temperature_K": 300}, "method": {"name": "the phonons' Boltzmann equation with three-phonon, four-phonon and isotope scattering but none by electrons or spins, and wave-like tunnelling between branches, on forces from r²SCAN", "program": "The DFT code, phono3py 4.13 and FourPhonon 1.3, with our own scripts for the force constants", "known_error": "In our test on six metals, against the lattice's part in published calculations that have the electrons' scattering, three came within 15% and three were about 2 to 4 times too high, and four carbides and nitrides that we checked for their high values were 4 to 9 times too high."}, "notes": ["The conductivity is the ordered model's. Scattering by disorder is left out, so the disordered alloy's may be several times lower, above all where it mixes unlike masses.", "The conductivity is a mean over directions, for the perfect lattice as it is at 0 K, whether or not that survives to this temperature.", "The force constants were fitted to the forces in 70 randomly displaced supercells, without the long-range forces of Born charges, which need a gap.", "In r²SCAN the crystal has no gap, or one of under 0.1 eV. Heat that electrons carry, which is most of a good metal's, is left out, and so is their scattering of phonons. In our test, InAs, InSb and black phosphorus, whose calculated gaps are under 0.1 eV, came within 13% of their measured conductivities. Cu, TiC and θ-TaN came within 15% of the lattice's part in published calculations that have that scattering, but W was 4 times as high. Al was about 2 to 3.5 times as high as published even without it. TiN, HfN, TaC and NbC, which were checked for their high values, were 4 to 9 times as high as published lattice parts.", "The strongest bonds set the cubic forces' share, which says little of a loosely held atom.", "The carriers' medians are weighted by the heat that each mode carries, and that of the free path needn't be the product of the other two. These medians follow whichever modes still carry the heat, so more scattering can raise them.", "Branches are counted from the lowest at each wavevector.", "The phonons' mesh has 3,757 wavevectors, and a listed mode's share of the heat is that of all its equivalent wavevectors together. The modes nearest Γ also stand for the longer waves that the mesh misses, so their shares, and those of the lowest frequencies, depend on the mesh. The four-phonon rates are sampled at random, so the lifetime and share of a mode that is scattered mostly that way can be far off.", "Tunnelling between branches is in the conductivity, and is left out of the shares of the heat and of the medians. Tunnelling isn't calculated again for any figure in grains, with one isotope or without four-phonon scattering.", "The grains' walls are taken to scatter every phonon.", "The heat capacity and the diffusivity too are the vibrations' alone.", "The supercells' electrons are smeared by 0.2 eV, which weakens any anomaly that comes from the Fermi surface.", "Wavevectors q are in the reciprocal axes of the conventional cell.", "The remaining notes are on the crystal's structure and ground state.", "r²SCAN can give a metal moments that are too large, or that the real one lacks, and can choose the wrong order."], "caution": "Some of these results are doubtful; see the notes after them.", "values": {"conductivity_W_per_m_K": 36, "conductivity_by_axis_W_per_m_K": {"a": 35, "b": 35, "c": 38}, "isotopically_pure_conductivity_W_per_m_K": 38, "conductivity_in_100_nm_grains_W_per_m_K": 16, "lattice_thermal_diffusivity_mm2_per_s": 11, "isochoric_heat_capacity_MJ_per_m3_K": 3.31, "heat_carriers": {"median_free_path_nm": 190, "median_speed_km_per_s": 5.2, "median_lifetime_ps": 32, "percent_of_heat_capacity_that_carries_half_the_heat": 0.55}, "frequency_below_which_heat_is_carried_cm-1": {"50%": 133, "90%": 222}, "percent_of_heat_by_frequency_cm-1": {"0 to 50": 13, "50 to 100": 23, "100 to 150": 21, "150 to 200": 28, "200 to 250": 9, "250 to 300": 3, "over 300": 4}, "percent_of_heat_by_branch": {"1": 34, "2": 24, "3": 28, "4": 5, "5": 3, "6": 1, "7 to 12": 4}, "modes_that_carry_the_most_heat": [{"branch": 1, "at": "q = (1/17, 0, 0)", "equivalent_wavevectors": 4, "frequency_cm-1": 37, "speed_km_per_s": 5.6, "lifetime_ps": 450, "percent_of_heat": 9.0}, {"branch": 1, "at": "q = (1/17, 1/17, 0)", "equivalent_wavevectors": 4, "frequency_cm-1": 52, "speed_km_per_s": 5.4, "lifetime_ps": 240, "percent_of_heat": 3.9}, {"branch": 3, "at": "q = (2/17, 1/17, 2/13)", "equivalent_wavevectors": 16, "frequency_cm-1": 172, "speed_km_per_s": 7.9, "lifetime_ps": 34, "percent_of_heat": 3.1}, {"branch": 3, "at": "q = (2/17, 0, 1/13)", "equivalent_wavevectors": 8, "frequency_cm-1": 132, "speed_km_per_s": 8.4, "lifetime_ps": 54, "percent_of_heat": 3.1}, {"branch": 3, "at": "q = (1/17, 0, 1/13)", "equivalent_wavevectors": 8, "frequency_cm-1": 84, "speed_km_per_s": 9.2, "lifetime_ps": 34, "percent_of_heat": 3.0}, {"branch": 1, "at": "q = (2/17, 1/17, 0)", "equivalent_wavevectors": 8, "frequency_cm-1": 81, "speed_km_per_s": 5.2, "lifetime_ps": 120, "percent_of_heat": 2.8}, {"branch": 1, "at": "q = (2/17, 0, 0)", "equivalent_wavevectors": 4, "frequency_cm-1": 73, "speed_km_per_s": 5.4, "lifetime_ps": 150, "percent_of_heat": 2.0}, {"branch": 3, "at": "q = (1/17, 0, 0)", "equivalent_wavevectors": 4, "frequency_cm-1": 62, "speed_km_per_s": 9.2, "lifetime_ps": 34, "percent_of_heat": 1.8}], "heat_capacity_weighted_anharmonic_linewidth_percent_of_frequency": 1.0, "cubic_forces_at_classical_thermal_displacements_percent_of_harmonic": 14, "four_phonon_percent_of_heat_carrying_phonons_scattering": 31, "tunnelling_percent_of_conductivity": 1}, "structure": {"cell": {"a": 2.975, "c": 4.195}, "sites": [["Ti", "1a", 0, 0, 0], ["V", "1d", 0.5, 0.5, 0.5], ["N", "1b", 0, 0, 0.5], ["N", "1c", 0.5, 0.5, 0]], "relaxed_in": "r²SCAN", "starting_structure": "an ordered model of a disordered alloy, made by putting other elements into a structure from the Materials Project or the Crystallography Open Database and relaxing it with the learned potential PET-OMat"}, "ground_state": {"method": "r²SCAN", "program": "dft", "energy_above_hull_meV_per_atom": 25, "magnetic_order": "antiferromagnetic"}, "notes_on_the_results": {"notes": ["Its phonons live so long that scattering by electrons, which is left out, may well dominate. So the conductivity may be several times too high, and fall too fast with temperature.", "The forces are those of the antiferromagnetic state that was calculated, at 0 K. Its spins then have less symmetry than the crystal, so the fit averages the force constants over their domains, and misses the harmonic forces by 4.5%. Heat that the spins carry is left out, and so is their scattering of phonons. That scattering would lower the lattice's part, above all where the spins are disordered.", "The conductivity would be 110% higher without four-phonon scattering, and 2% lower in the relaxation-time approximation. The rise without four-phonon scattering is more than those collisions' share suggests, partly since it rests on modes with little other scattering, which are sampled coarsely.", "Our own correction for the longest sound waves, which phono3py's mesh samples poorly, gives 11% of the conductivity.", "A separate calculation of its harmonic spectrum, by frozen waves, found no imaginary mode at its own wavevectors.", "The remaining notes are on the crystal's structure and ground state.", "In its magnetic order, a distortion strains the crystal by up to 0.3%, which is averaged out in the structure that is given."]}, "run_times": {"this_property": ["Drawing of randomly displaced supercells: 1 s on 4 vCPUs (Intel Xeon).", "r²SCAN single point, 74 runs (spin-polarised): from 18 s (24 atoms, 90 k-points) to 99 s (40 atoms, 120 k-points) on 16 vCPUs (AMD EPYC), summing to 53 min.", "phono3py and FourPhonon, phonon Boltzmann transport with three-phonon scattering and randomly sampled four-phonon processes, after a fit of force constants to given forces (4 atoms, 3,757 three-phonon q-points): 2.3 min on 16 vCPUs (Intel Xeon).", "Together these used 15 vCPU-hours."]}}